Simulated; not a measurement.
{"formula": "ScWFe", "space_group": "Imma", "property": "magnetic moments under pressure", "method": {"name": "r²SCAN, from cells of slightly less and more volume with the shape and atoms relaxed, at 0 K", "program": "dft", "known_error": "In our tests of r²SCAN on three strongly magnetic metals, the net moment's fall with pressure was within 12% of the measured one in two of them, but three times too small in YFe₂, and in 29 crystals whose d ln m/d ln V was 1 or more, another meta-GGA found no magnetic order in half, and typically differed by a factor of two in the rest."}, "notes": ["The values leave out spin–orbit coupling.", "The remaining notes are on the crystal's structure and ground state.", "r²SCAN puts the magnetic metals Cr, Fe and Co too low in energy beside many of their compounds, so one that has been made can seem unstable, most of all where that element is among its competing phases.", "r²SCAN can give a metal moments that are too large, or that the real one lacks, and can choose the wrong order."], "structure": {"cell": {"a": 5.188, "b": 5.2, "c": 7.287}, "sites": [["Sc", "4e", 0, 0.25, 0.6267], ["W", "4c", 0.25, 0.25, 0.25], ["Fe", "4a", 0, 0, 0]], "relaxed_in": "r²SCAN", "starting_structure": "a calculated one from the Alexandria database"}, "values": {"log_moment_slope_with_log_volume": 2.07, "hydrostatic_bulk_modulus_GPa": 139}, "ground_state": {"method": "r²SCAN", "program": "dft", "energy_above_hull_meV_per_atom": 131, "magnetic_order": "antiferromagnetic"}, "notes_on_the_results": {"notes": ["With 2% less and more volume (steps of 0.02 in ln V), and the shape and atoms relaxed, in the same magnetic order, the pressure changes by +2.94 and −2.63 GPa, which is a bulk modulus of 139 GPa. Each 1% of volume changes a by 0.18%, b by 0.38% and c by 0.44%.", "The integral of the spin density's size, which is 1.01 μB per atom, changes by −4.07% when squeezed and by +4.21% when stretched, so d ln m/d ln V is 2.07."]}, "run_times": {"this_property": ["r²SCAN relaxation in a fixed cell, 8 runs (12 atoms, 480 k-points, spin-polarised): from 18 s (2 steps) to 79 s (3 steps) on 16 vCPUs, summing to 6.6 min."]}}